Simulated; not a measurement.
{"formula": "Au7ZnIn2Sb2", "space_group": "I4/mmm", "property": "plasma frequency and Fermi velocity", "method": {"name": "r²SCAN", "program": "The DFT code and BoltzTraP2 26.3.1", "known_error": "In our tests on 28 metals, its plasma frequencies missed the measured ones by 13% in the median and were mostly too high, most of all in the magnets Fe and FeSn, at 1.7 and 2.6 times the measured."}, "notes": ["BoltzTraP2 interpolated the bands from 1300 irreducible k-points. The sums over the Fermi surface are at 300 K, without spin–orbit coupling. The plasma frequency is Drude's, unscreened. All electrons are taken to have one mean free path λ, which isn't calculated. Correlations that make electrons heavier are left out."], "structure": {"cell": {"a": 3.995, "c": 33.272}, "sites": [["Au", "2a", 0, 0, 0], ["Au", "4e", 0, 0, 0.2035], ["Au", "8g", 0, 0.5, 0.0635], ["Zn", "2b", 0, 0, 0.5], ["In", "4e", 0, 0, 0.1234], ["Sb", "4e", 0, 0, 0.2862]], "relaxed_in": "r²SCAN", "starting_structure": "a calculated one from the Alexandria database"}, "values": {"plasma_frequency_eV": 5.79, "rms_fermi_velocity_1e5_m_per_s": 8.55, "resistivity_times_mean_free_path_1e-16_ohm_m2": 14.3, "lowest_plasma_frequency_eV": 3.04, "highest_plasma_frequency_eV": 6.76, "resistivity_times_mean_free_path_along_best_axis_1e-16_ohm_m2": 10.7, "resistivity_times_mean_free_path_along_worst_axis_1e-16_ohm_m2": 42.7}, "ground_state": {"method": "r²SCAN", "program": "dft", "energy_above_hull_meV_per_atom": 76, "magnetic_order": "none"}, "notes_on_the_results": {"notes": ["The plasma frequency is 6.76 eV in the ab plane and 3.04 along c, with a root mean square of 5.79. On their own k-mesh, these sums have 0.39 states per eV and atom at the Fermi level.", "The resistivity times λ is 10.7 × 10⁻¹⁶ Ω m² in the ab plane and 42.7 along c, with a harmonic mean of 14.3."]}, "run_times": {"this_property": ["r²SCAN single point with band energies (12 atoms, 200 k-points, bands at 35 k-points): 51 s on 4 vCPUs (Intel Xeon).", "r²SCAN single point with band energies, 9 runs (12 atoms, 200 k-points): from 20 s (bands at 198 k-points) to 62 s (bands at 513 k-points) on 16 vCPUs, summing to 6.0 min.", "BoltzTraP2, band interpolation and Boltzmann transport, 5 runs (12 atoms, 10 bands): from 7 s (35 irreducible k-points) to 24 s (1,300 irreducible k-points) on 4 vCPUs (AMD EPYC), summing to 67 s.", "Together these used 1.7 vCPU-hours."]}}